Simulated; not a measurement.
{"formula": "TaCrMn", "space_group": "Imma", "property": "altermagnetism and spin splitting", "method": {"name": "r²SCAN", "program": "dft", "known_error": "Its classing of a given order agreed with a second analysis for all 137 antiferromagnets in our tests, so it is as sure as the calculated order and structure."}, "notes": ["In the calculated order, spins are opposed in all of the Cr–Mn pairs at 2.44 Å and in none of the Mn–Mn pairs at 2.49 Å. The real crystal's pattern can be another.", "The values leave out spin–orbit coupling.", "The remaining notes are on the crystal's structure and ground state.", "r²SCAN puts the magnetic metals Cr, Fe and Co too low in energy beside many of their compounds, so one that has been made can seem unstable, most of all where that element is among its competing phases.", "r²SCAN can give a metal moments that are too large, or that the real one lacks, and can choose the wrong order."], "caution": "The crystal's structure or ground state is in some doubt; see the notes after the results.", "structure": {"cell": {"a": 4.811, "b": 4.978, "c": 6.856}, "sites": [["Ta", "4e", 0, 0.25, 0.6246], ["Cr", "4c", 0.25, 0.25, 0.25], ["Mn", "4a", 0, 0, 0]], "relaxed_in": "r²SCAN", "starting_structure": "a calculated one from the Alexandria database"}, "values": {"is_altermagnet": false, "largest_spin_moment_within_a_sphere_μB": 2.15, "best_other_order_less_best_altermagnet_meV_per_magnetic_atom": -102}, "ground_state": {"method": "r²SCAN", "program": "dft", "energy_above_hull_meV_per_atom": 90, "magnetic_order": "antiferromagnetic"}, "notes_on_the_results": {"notes": ["It isn't an altermagnet, since a translation takes one spin's atoms to the other's, which makes the two spins' bands the same at every k-point. Of the orders that were searched, the best altermagnet lies 102 meV per magnetic atom higher. That compares the best order of each sort on the structure and k-points of the search's rougher runs, and so leaves out what each gains by relaxing.", "The remaining notes are on the crystal's structure and ground state.", "In its magnetic order, a distortion strains the crystal by up to 0.2%, which is averaged out in the structure that is given."]}}